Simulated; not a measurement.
{"formula": "RhSnS", "space_group": "P2_1/c", "property": "surface energy and band edges", "of": {"face": "(0 0 1)", "termination": "Sn, with RhS at 0.35 Å beneath it as cut"}, "method": {"name": "r²SCAN on a slab, with HSE06 for the band edges that are marked so", "program": "dft", "known_error": "In our tests on ten faces, ionisation energies were on average 0.4 eV off in HSE06 and 0.8 in r²SCAN, and up to 1.1 and 1.7 too low (MgO), and seven faces' affinities 0.3 and 0.4 eV off on average, and up to 0.9 and 1.2; the surface energy is untested."}, "notes": ["The band edges given are the crystal's own.", "The surface stress is rough: in our test on one face of a metal, it went from 0.8 to 1.9 N/m with the mesh and the thickness.", "The cut breaks 5.2 Rh–S (2.37 Å), 5.2 Rh–Sn (2.67 Å) and 2.6 Rh–Rh (2.78 Å) bonds per nm², besides 5.2 Sn–S (3.32 Å) contacts, for the two new faces together.", "The slab is bare and stoichiometric. A learned potential (PET-OMat) chose its cut and starting positions, from which r²SCAN relaxed it, with its middle held. A reconstruction may have been missed.", "The values leave out spin–orbit coupling."], "caution": "Some of these results are doubtful; see the notes after them.", "structure": {"cell": {"a": 6.234, "b": 6.208, "c": 6.264, "beta": 111.93}, "sites": [["Rh", "4e", 0.2024, 0.0128, 0.1945], ["Sn", "4e", 0.3516, 0.6319, 0.1272], ["S", "4e", 0.1499, 0.1313, 0.8186]], "relaxed_in": "r²SCAN", "starting_structure": "a calculated one from the Alexandria database", "slab": {"atoms": 36, "thickness_A": 17.4, "surface_cell": {"a": 6.21, "b": 6.23, "gamma": 90.0}}}, "values": {"surface_energy_J_per_m2": 0.93, "ionisation_energy_eV": 4.72, "electron_affinity_eV": 4.47, "ionisation_energy_hse06_eV": 4.81, "electron_affinity_hse06_eV": 4.26, "work_function_eV": 4.78, "gap_at_face_eV": 0.0, "tensile_surface_stress_averaged_over_directions_N_per_m": 0.3, "outer_atoms_move_out_from_slab_middle_A": {"Sn": -0.33}}, "ground_state": {"method": "r²SCAN", "program": "dft", "energy_above_hull_meV_per_atom": 0, "magnetic_order": "none"}, "notes_on_the_results": {"notes": ["The face has states of its own at the Fermi level. Moments or a larger reconstruction could open a gap and lower the energy.", "The band edges in HSE06 rest on its gap for the crystal, of 0.55 eV. In our tests on eight semiconductors of Ru or Ir, HSE06's gaps were 0.3 eV wider than measured on average, and r²SCAN's were the nearer in six.", "HSE06 was run on a mesh that is coarse for a slab with no gap, so its band edges are less sure.", "The remaining notes are on the crystal's structure and ground state.", "In r²SCAN, a gap as narrow as this crystal's is often half the real one, or less."]}, "run_times": {"this_property": ["The learned potential PET-OMat, first guess at the structure, which DFT may not use (12 atoms): 9 s on 4 vCPUs (AMD EPYC).", "The learned potential PET-OMat, screening and relaxations of candidate slabs, 3 runs (at most 128 atoms): from 33 s (1 face) to 5.7 min (14 faces) on 16 vCPUs, summing to 6.9 min.", "r²SCAN relaxation in a fixed cell (24 atoms, 16 k-points, cell with vacuum, 6 steps): 22 s on 16 vCPUs (AMD EPYC).", "r²SCAN relaxation in a fixed cell (24 atoms, 36 k-points, cell with vacuum, 4 steps): 4 s on one H100 GPU.", "r²SCAN single point (24 atoms, 81 k-points, cell with vacuum): 4 s on one H100 GPU.", "r²SCAN single point, 2 runs (12 atoms, 972 k-points): 23 s each on 16 vCPUs (AMD EPYC).", "r²SCAN single point (12 atoms, 150 k-points): 22 s on 4 vCPUs (Intel Xeon Platinum 8259CL).", "r²SCAN relaxation in a fixed cell, 6 runs (cell with vacuum): from 16 s (24 atoms, 16 k-points, 6 steps) to 87 s (36 atoms, 36 k-points, 6 steps) on 16 vCPUs, summing to 5.2 min.", "r²SCAN single point, 6 runs (cell with vacuum): from 17 s (24 atoms, 81 k-points) to 1.8 min (36 atoms, 81 k-points) on 16 vCPUs, summing to 4.6 min.", "r²SCAN single point, 2 runs (24 atoms, cell with vacuum): 42 s (9 k-points) and 45 s (16 k-points) on 4 vCPUs (Intel Xeon).", "HSE06 single point with band energies (12 atoms, 72 k-points, bands at 7 k-points): 76 s on 16 vCPUs (Intel Xeon).", "HSE06 single point (12 atoms, 72 k-points): 73 s on 16 vCPUs (AMD EPYC).", "HSE06 single point with band energies (12 atoms, 72 k-points, bands at 5 k-points): 52 s on 16 vCPUs (AMD EPYC).", "r²SCAN single point with band energies, 2 runs (12 atoms, bands at 1 k-point): 19 s (72 k-points) and 21 s (90 k-points) on 4 vCPUs (Intel Xeon).", "r²SCAN single point with band energies (36 atoms, 25 k-points, bands at 20 k-points, cell with vacuum): 38 s on 16 vCPUs (AMD EPYC).", "HSE06 single point, 3 runs (24 atoms, cell with vacuum): from 86 s to 2.0 min (both of those: 16 k-points) on 16 vCPUs (Intel Xeon), summing to 5.0 min.", "Together these used 7.3 vCPU-hours and 7 s of an H100.", "These runs were for 3 cuts of its faces together."]}}